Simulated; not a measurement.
{"formula": "CaMg3GeN4", "space_group": "Cm", "property": "point defect", "of": {"defect": "Ca vacancy"}, "method": {"name": "HSE06 supercell at one k-point, with the atoms held where r²SCAN left them after a search in PBEsol, and corrected for its size", "program": "VASP 6.6.1, with our DFT code for the band gap and the permittivities, and pydefect 0.10.1 for the correction", "known_error": "This sort of defect wasn't checked systematically, but donors' levels deeper than 0.1 eV were 0.3 eV from measured ones on average, and anion vacancies' 0.5 eV; it binds localised holes less deeply than our study in r²SCAN, by up to 2 eV in the widest gaps."}, "notes": ["Charges from +2 to −2 were calculated, in a supercell of 72 atoms whose images lie 10.6 Å apart. There, at one mean-value k-point, away from Γ, VASP relaxed 27 defect structures with PBEsol, and then, with r²SCAN, the best at each charge that the defect held. A relaxation stops, often at its first step in the second functional, once it is predicted to gain under 4 meV more in the first or 8 meV in the second, and that gain is counted. One that runs out of steps may have up to 50 meV left. The size correction (after Kumagai and Oba) uses a static permittivity of 10.5 to 15.8 by axis.", "At a charge of 0 or above, the vacancy's holes can bond the anions around it in many ways. So further starting structures brought those anions together, or moved one towards the empty site. The most promising new structures, if any, were also relaxed in r²SCAN, and count where it finds them clearly lower. A still lower one isn't ruled out.", "Only the nearest neighbours are listed, so longer bonds may be left out.", "The remaining notes are on the crystal's structure and ground state.", "The gap in r²SCAN is typically 20 to 30% too narrow, by our tests."], "caution": "Some of these results are doubtful; see the notes after them.", "structure": {"cell": {"a": 11.378, "b": 3.296, "c": 8.249, "beta": 131.99}, "sites": [["Ca", "2a", 0, 0, 0], ["Mg", "2a", 0.1413, 0, 0.7886], ["Mg", "2a", 0.3381, 0, 0.5367], ["Mg", "2a", 0.7895, 0, 0.152], ["Ge", "2a", 0.5856, 0, 0.3785], ["N", "2a", 0.1395, 0, 0.5378], ["N", "2a", 0.3815, 0, 0.1127], ["N", "2a", 0.5566, 0, 0.8377], ["N", "2a", 0.7257, 0, 0.333]], "relaxed_in": "r²SCAN", "starting_structure": "a calculated one, made by putting other elements into a structure from the Materials Project or the Crystallography Open Database and relaxing it with the learned potential PET-OMat"}, "values": {"host_band_gap_eV": 2.32, "stable_charges": null, "transition_levels": [{"charges": "+2/-1", "above_valence_band_eV": null, "below_conduction_band_eV": null}, {"charges": "-1/-2", "above_valence_band_eV": 1.06, "below_conduction_band_eV": 1.26}]}, "ground_state": {"method": "r²SCAN", "program": "our DFT code", "energy_above_hull_meV_per_atom": 47, "magnetic_order": "none"}, "notes_on_the_results": {"notes": ["VASP then ran HSE06 on five of the defect's structures and on the perfect cell, with the atoms held. Those are the states that were stable in r²SCAN or might become so, and the hybrid hasn't tested any other charge. The valence-band top is the perfect cell's highest level, moved by r²SCAN's step from its k-point to the true top, and the gap of 2.3 eV is HSE06's by our DFT code.", "As the Fermi level rises through the gap, the defect's charge seems to go from +2 to −1, then −2. (+2/−1) isn't settled: at a charge of 0, a further hole may well be held like the one before it, but this method can't show by how much. Whatever that state's energy, the charges +1 and −1 cross 0.28 eV above the valence-band top and 2.05 eV below the conduction-band bottom, so the acceptor level is at least that deep. The charge of +2 may not be stable at all, since the state at a charge of 0 may lie lower. (−1/−2) lies 1.06 eV above the valence-band top and 1.26 eV below the conduction-band bottom.", "Counting from the valence-band top, the study from r²SCAN's energies, in the same gap, has (+2/−1) unsettled at 0.29 eV; (−1/−2) at 1.26 eV. That study's energy at a charge of −1 isn't plain r²SCAN's, whose self-interaction tends to spread a carrier. The trapped hole's energy is taken from its orbital, as calculated in the same structure without that carrier. Not all of that study's levels are settled.", "At a charge of −2, its 6 nearest N (at first 2.47 to 2.72 Å away) move about 0.1 Å outwards. At a charge of −1, with one unpaired electron and 66% of the atoms' spin on two N, its 6 nearest N (at first 2.47 to 2.72 Å away) move about 0.1 Å outwards. At a charge of +2, one N atom nearby moves 2.5 Å, into the empty site, and then has 2 N at 1.34 Å.", "At a charge of +2, HSE06 leaves a force of 1.0 eV/Å, net of any in the perfect cell, on an atom, so that state might gain up to some tenths of an eV by relaxing. With self-interaction taken out, the study in r²SCAN traps a hole 1.26 eV from the valence-band top, at a charge of −1. Methods can differ by half an eV or more on such a carrier, even on one structure.", "These further numbers aren't settled. By HSE06's own states, at +2, +1, 0, −1 and −2, (0/−1) lies 1.14 eV inside the valence band, and (+2/−1) lies 0.43 eV above the valence-band top.", "The remaining notes are on the crystal's structure and ground state.", "The crystal lies 47 meV per atom above another structure of this formula, one built by analogy with a form of CaMg₃SiN₄, in space group I4_1/a."]}, "run_times": {"this_property": ["Our DFT code, r²SCAN single point (9 atoms, 81 k-points): 13 s on 4 vCPUs (Intel Xeon).", "Our DFT code, HSE06 single point with band energies (9 atoms, 81 k-points, bands at 2 k-points): 62 s on 16 vCPUs (Intel Xeon).", "Our DFT code, r²SCAN single point with band energies (9 atoms, 192 k-points, bands at 4 k-points): 18 s on 4 vCPUs (Intel Xeon).", "Our DFT code, r²SCAN DFPT Γ-point phonons, permittivity and Born charges with their ground state (9 atoms, 144 k-points, further k-points of its own for the field's response): 4.3 min on 4 vCPUs (Intel Xeon Platinum 8259CL).", "pydefect, finite-size charge corrections, 30 runs: 2 to 3 s each on 4 vCPUs, summing to 68 s.", "Its runs, timed or not, include those on the perfect crystal, and the semilocal search for the defect's structures."]}}